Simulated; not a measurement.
{"formula": "LaMgAu2Ga2", "space_group": "P-3m1", "property": "optical response and colour of a metal", "method": {"name": "r²SCAN", "program": "dft", "known_error": "In our tests on 21 metals, its reflectance near 633 nm missed the measured one by 4 percentage points in the median, but by 19 to 28 in copper, TiN and AuAl₂, and in an earlier test by 38 in VN."}, "notes": ["The spectrum is that of independent particles, without local fields or spin–orbit coupling. The free electrons' damping isn't calculated, but taken as 0.1 eV. The transitions between bands are smeared by 0.1 eV, and their lifetimes, which would smooth peaks and dips, are left out.", "A reflectance is a flat surface's at normal incidence, and the colour is that of its mirror reflection in daylight. They and ε are means over polarisations. The film is free-standing and has that mean ε, and the sunlight is AM1.5G. The sphere is far smaller than the wavelength, and a value for a range is a mean over photon energy. The dip is the lowest clear local minimum from 390 to 750 nm, and its place is only rough.", "r²SCAN puts the filled d bands of Au too high, so any transitions from them begin too low, in a true metal by some tenths of an eV. r²SCAN misplaces the f levels of La, so the transitions from or to them are unreliable.", "The lowest plasmon is taken as the first energy at which ε₁ rises through zero with an ε₂ under 2, or under 5 if that zero is sharp. The strongest peak of energy loss can lie far higher. Over 8 eV ε₁ often grazes zero, so the plasmon can be many eV wide, and another zero could have counted. Its energy hasn't been tested against measurement."], "structure": {"cell": {"a": 4.454, "c": 7.251}, "sites": [["La", "1a", 0, 0, 0], ["Mg", "1b", 0, 0, 0.5], ["Au", "2d", "1/3", "2/3", 0.307], ["Ga", "2d", "1/3", "2/3", 0.7109]], "relaxed_in": "r²SCAN", "starting_structure": "a calculated one from the Alexandria database"}, "values": {"unscreened_plasma_energy_of_free_electrons_eV": 4.95, "least_unscreened_plasma_energy_over_polarisations_eV": 3.52, "polarisation_of_plasmon_and_onset": "across c", "lowest_plasmon_eV": 12.83, "interband_onset_eV": null, "reflectance_percent": {"450 nm": 48, "550 nm": 48, "633 nm": 49, "650 nm": 50}, "permittivity_at_633_nm": {"ε1": -1.2, "ε2": 13}, "dip_in_reflectance": {"wavelength_nm": 390, "reflectance_percent": 46}, "interband_ε2": {"0.5 eV": 38, "0.75 eV": 30, "1 eV": 33, "1.25 eV": 22, "1.5 eV": 21, "2 eV": 13, "3 eV": 12, "5 eV": 8.0}, "plasmonic_quality_−ε1/ε2_at_633_nm": 0.09, "colour_CIELAB": {"L*": 74, "a*": 1, "b*": 0, "C*": 2}, "sunlight_absorbed_by_an_opaque_piece_percent": 42, "daylight_through_a_10_nm_film_percent": 32, "width_of_hyperbolic_range_eV": 0.0, "absorption_of_a_small_sphere_in_water_um2_per_um3": {"400 to 700 nm": 18, "700 to 1350 nm": 6.1}, "mean_interband_ε2_from_800_to_2500_nm": 29}, "ground_state": {"method": "r²SCAN", "program": "dft", "energy_above_hull_meV_per_atom": 24, "magnetic_order": "none"}, "notes_on_the_results": {"notes": ["The free electrons' plasma energy is 4.95 eV (5.5 across c and 3.5 along c). The plasmon is given for light polarised across c, where the crystal conducts best. That polarisation's ε₁ first rises through zero at 2.05 eV, but with an ε₂ of 13 that is too damped to count as a plasmon. The lowest zero that is sharp, or has little loss, is the plasmon at 12.83 eV.", "For light polarised across c, the ε₂ of the transitions between bands is already over 1 at 0.3 eV, the lowest energy that is looked at, so no onset is given. A clear window, in which it stays under 1 just above the plasmon, is looked for only where the plasmon lies under 5 eV.", "At 633 nm, depending on the polarisation, it reflects 47% across c and 52% along c, a contrast of 4 points by the unrounded values.", "The absorption of a small sphere of it in water has no strong, clear peak between 0.5 and 5 eV, but rises to 66 μm² per μm³ by 5 eV. The sphere's plasmon needs ε₁ near −3.5 and a small ε₂.", "From 2.72 eV to 3.73 eV, ε₁ is negative for one polarisation and positive for another, and that is the widest of several such stretches. But to count as hyperbolic it has to be larger in size than ε₂ in both, and no such range is 0.05 eV wide. Within that stretch it comes nearest at 3.36 eV, where ε is −2.0 + 12i across c and 2.7 + 11i along c."]}, "run_times": {"this_property": ["r²SCAN single point with independent-particle optics (6 atoms, 576 k-points, 93 bands, k·p interpolation between the k-points): 64 s on 4 vCPUs (AMD EPYC)."]}}